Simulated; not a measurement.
{"material": "Zn₀.₈₇₅Mg₀.₁₂₅Se₀.₆₈₇₅Te₀.₃₁₂₅/AlP₀.₂₅Sb₀.₇₅ on InP(110)", "family": "junctions between semiconductors of different families", "design": {"substrate": "InP", "face": "110", "first": "Zn0.875Mg0.125Se0.6875Te0.3125", "second": "AlP0.25Sb0.75"}, "junction": "Zn₀.₈₇₅Mg₀.₁₂₅Se₀.₆₈₇₅Te₀.₃₁₂₅/AlP₀.₂₅Sb₀.₇₅ on InP(110)", "substrate": "InP", "face": "110", "method": "VASP. Each layer is strained to the substrate's lattice and relaxed in r²SCAN+rVV10. Its band edges are HSE06's, plus the shift that spin–orbit coupling gives the valence edge in r²SCAN. A superlattice of the two, relaxed in r²SCAN, lines them up. An alloy's conduction edge is the centre of its lowest unfolded valley. Its valence edge comes from the centre of its cell's three top levels, split again by the standard three-band formula, with its parents' calculated splitting under this strain and the cell's own strength of spin–orbit coupling.", "check_against_measurements": {"summary": "Against 14 measured junctions between families, the barrier for holes missed by 0.38 eV on average and by up to 0.75. Ten have germanium or its tin alloy as one side, six of them from one laboratory, and all ten steps came out too large in size. Only two join a III–V to a II–VI, and both came out about 0.2 eV too small. The other two, with silicon and copper chloride, came out 0.6 eV too small, and silicon-rich layers were left out of these rules after that was seen. Ten were measured on (001), where the offset depends on the interface's make-up, and all were calculated on (110). Barriers for electrons missed by 0.34 on average, their changes were no better than predicting none, and the gaps weren't scored.", "properties": {"barrier for holes": {"bar": "missed, with values 0.38 eV off on average against a bar of 0.34, though its error in a change is 0.17 where predicting no change has 0.49", "least_change_taken_as_resolved": "0.65 eV"}}, "failed": {"barrier for electrons": "an error in a change of 0.34 eV, against a bar of 0.17 and 0.33 for predicting no change"}}, "limits": "The atoms are at rest and the interfaces abrupt. Each layer is taken as coherent and uniform, whether or not it could be grown so. This method's gaps are mostly too small, by up to about 0.3 eV in cubic III–V compounds, 0.5 in cubic II–VI ones and 0.9 in ZnO, so it can close a narrow gap that is really open. Real interfaces between families mix and dope each other, which is left out. Against the centre of the top levels in cells of 256 atoms, in r²SCAN without spin–orbit coupling, an alloy's valence edge was mostly within 0.04 eV, but up to 0.12 too low in alloys of very unlike anions, whose highest, partly localised level lay up to 0.18 above it. The small cell also mixes the valleys, so the conduction edge can lie 0.3 eV above the cell's lowest level, and is then uncertain by about 0.1.", "definition": "A barrier is the step in energy that a carrier meets in passing from the first layer into the second, as the mean of the superlattice's two interfaces. For electrons it is the second layer's conduction edge less the first's, and for holes the first layer's valence edge less the second's.", "barriers_eV": {"HSE06": {"electrons": 0.191, "holes": -0.91}, "HSE06 with spin–orbit coupling": {"electrons": 0.191, "holes": -0.898}}, "alignment_as_calculated": "of type II, with electrons in the first layer and holes in the second, whose edges lie 0.93 eV apart, though its smaller barrier is near enough to zero for the method's error to change the type", "first_layer": {"material": "Zn0.875Mg0.125Se0.6875Te0.3125", "cell": "one special quasirandom structure of 32 atoms", "unstrained_a_by_Vegards_law_A": 5.823, "mean_strain_in_plane_percent": 1.06, "strain_along_growth_axis_percent": -0.7, "mean_tensile_stress_in_plane_GPa": 1.2, "mean_bond_lengths_A": {"Mg–Se": 2.551, "Mg–Te": 2.743, "Zn–Se": 2.484, "Zn–Te": 2.615}, "band_gap_eV": {"HSE06": 1.982, "HSE06 with spin–orbit coupling": 1.824}, "HSE06_valleys_above_conduction_edge_eV": {"Γ": [0.0], "L": [1.07, 1.06, 1.21, 1.23], "X": [1.38, 1.36, 1.36], "Δ": [1.48, 1.47, 1.48]}, "splitting_of_top_two_valence_bands_from_its_parents_under_this_strain_eV": 0.078, "small_cells_own_highest_level_above_the_valence_edge_eV": 0.046, "structure_before_relaxing": {"cell_A": [[8.323, 0.0, 0.0], [0.0, 11.77, 0.0], [0.0, 0.0, 8.183]], "symbols": ["Zn", "Se", "Zn", "Se", "Zn", "Te", "Zn", "Se", "Zn", "Se", "Zn", "Se", "Zn", "Se", "Zn", "Se", "Zn", "Te", "Mg", "Se", "Zn", "Te", "Zn", "Te", "Zn", "Se", "Zn", "Te", "Mg", "Se", "Zn", "Se"], "positions_A": [[0.0, 0.0, 1.023], [0.0, 1.471, 3.069], [2.081, 2.942, 3.069], [2.081, 4.414, 1.023], [0.0, 0.0, 5.114], [0.0, 1.471, 7.16], [2.081, 2.942, 7.16], [2.081, 4.414, 5.114], [0.0, 5.885, 1.023], [0.0, 7.356, 3.069], [2.081, 8.828, 3.069], [2.081, 10.299, 1.023], [0.0, 5.885, 5.114], [0.0, 7.356, 7.16], [2.081, 8.828, 7.16], [2.081, 10.299, 5.114], [4.161, 0.0, 1.023], [4.161, 1.471, 3.069], [6.242, 2.942, 3.069], [6.242, 4.414, 1.023], [4.161, 0.0, 5.114], [4.161, 1.471, 7.16], [6.242, 2.942, 7.16], [6.242, 4.414, 5.114], [4.161, 5.885, 1.023], [4.161, 7.356, 3.069], [6.242, 8.828, 3.069], [6.242, 10.299, 1.023], [4.161, 5.885, 5.114], [4.161, 7.356, 7.16], [6.242, 8.828, 7.16], [6.242, 10.299, 5.114]]}, "structure_after_relaxing": {"cell_A": [[8.323, 0.0, 0.0], [0.0, 11.77, 0.0], [0.0, 0.0, 8.177]], "symbols": ["Zn", "Se", "Zn", "Se", "Zn", "Te", "Zn", "Se", "Zn", "Se", "Zn", "Se", "Zn", "Se", "Zn", "Se", "Zn", "Te", "Mg", "Se", "Zn", "Te", "Zn", "Te", "Zn", "Se", "Zn", "Te", "Mg", "Se", "Zn", "Se"], "positions_A": [[0.13, -0.056, 1.108], [0.118, 1.385, 3.085], [2.005, 3.007, 3.068], [2.066, 4.502, 1.044], [0.019, -0.124, 5.061], [0.017, 1.464, 7.171], [2.058, 3.094, 7.165], [1.991, 4.441, 5.095], [0.026, 5.948, 1.003], [0.037, 7.358, 3.065], [2.059, 8.802, 3.048], [2.057, 10.21, 1.029], [0.088, 5.99, 5.129], [0.042, 7.385, 7.156], [2.057, 8.818, 7.174], [2.062, 10.198, 5.108], [4.043, -0.132, 1.024], [4.102, 1.43, 3.084], [6.411, 2.928, 2.898], [6.249, 4.596, 0.967], [4.147, -0.209, 5.122], [4.127, 1.472, 7.154], [6.242, 3.026, 7.245], [6.278, 4.513, 5.12], [4.131, 5.946, 1.02], [4.126, 7.428, 2.999], [6.264, 8.7, 3.138], [6.272, 10.246, 1.041], [3.991, 6.018, 5.111], [4.126, 7.446, 7.221], [6.27, 8.741, 7.085], [6.262, 10.209, 5.098]]}}, "second_layer": {"material": "AlP0.25Sb0.75", "cell": "one special quasirandom structure of 32 atoms", "unstrained_a_by_Vegards_law_A": 5.989, "mean_strain_in_plane_percent": -1.74, "strain_along_growth_axis_percent": 1.02, "mean_tensile_stress_in_plane_GPa": -2.2, "mean_bond_lengths_A": {"Al–P": 2.413, "Al–Sb": 2.632}, "band_gap_eV": {"HSE06": 1.263, "HSE06 with spin–orbit coupling": 1.117}, "HSE06_valleys_above_conduction_edge_eV": {"X": [0.26, 0.23, 0.0], "Δ": [0.31, 0.3, 0.08], "L": [0.86, 0.89, 0.63, 0.61], "Γ": [1.11]}, "splitting_of_top_two_valence_bands_from_its_parents_under_this_strain_eV": 0.136, "small_cells_own_highest_level_above_the_valence_edge_eV": -0.006, "structure_before_relaxing": {"cell_A": [[8.323, 0.0, 0.0], [0.0, 11.77, 0.0], [0.0, 0.0, 8.559]], "symbols": ["Al", "P", "Al", "P", "Al", "Sb", "Al", "Sb", "Al", "Sb", "Al", "P", "Al", "Sb", "Al", "P", "Al", "Sb", "Al", "Sb", "Al", "Sb", "Al", "Sb", "Al", "Sb", "Al", "Sb", "Al", "Sb", "Al", "Sb"], "positions_A": [[0.0, 0.0, 1.07], [0.0, 1.471, 3.21], [2.081, 2.942, 3.21], [2.081, 4.414, 1.07], [0.0, 0.0, 5.35], [0.0, 1.471, 7.489], [2.081, 2.942, 7.489], [2.081, 4.414, 5.35], [0.0, 5.885, 1.07], [0.0, 7.356, 3.21], [2.081, 8.828, 3.21], [2.081, 10.299, 1.07], [0.0, 5.885, 5.35], [0.0, 7.356, 7.489], [2.081, 8.828, 7.489], [2.081, 10.299, 5.35], [4.161, 0.0, 1.07], [4.161, 1.471, 3.21], [6.242, 2.942, 3.21], [6.242, 4.414, 1.07], [4.161, 0.0, 5.35], [4.161, 1.471, 7.489], [6.242, 2.942, 7.489], [6.242, 4.414, 5.35], [4.161, 5.885, 1.07], [4.161, 7.356, 3.21], [6.242, 8.828, 3.21], [6.242, 10.299, 1.07], [4.161, 5.885, 5.35], [4.161, 7.356, 7.489], [6.242, 8.828, 7.489], [6.242, 10.299, 5.35]]}, "structure_after_relaxing": {"cell_A": [[8.323, 0.0, 0.0], [0.0, 11.77, 0.0], [0.0, 0.0, 8.556]], "symbols": ["Al", "P", "Al", "P", "Al", "Sb", "Al", "Sb", "Al", "Sb", "Al", "P", "Al", "Sb", "Al", "P", "Al", "Sb", "Al", "Sb", "Al", "Sb", "Al", "Sb", "Al", "Sb", "Al", "Sb", "Al", "Sb", "Al", "Sb"], "positions_A": [[0.159, 0.017, 1.21], [0.105, 1.415, 3.176], [1.956, 2.937, 3.068], [2.052, 4.359, 1.111], [0.178, 0.05, 5.193], [0.077, 1.4, 7.502], [2.065, 3.076, 7.649], [2.061, 4.336, 5.327], [0.167, 5.804, 1.073], [0.083, 7.386, 3.176], [2.074, 9.089, 3.208], [2.042, 10.322, 1.096], [0.031, 5.941, 5.35], [0.08, 7.387, 7.524], [2.049, 9.118, 7.486], [2.042, 10.329, 5.318], [3.995, -0.111, 1.08], [4.115, 1.435, 3.185], [6.422, 2.746, 3.194], [6.26, 4.367, 1.1], [3.977, -0.071, 5.336], [4.079, 1.417, 7.51], [6.249, 2.876, 7.489], [6.269, 4.353, 5.309], [3.983, 5.771, 1.095], [4.068, 7.384, 3.177], [6.236, 8.807, 3.186], [6.269, 10.351, 1.093], [4.134, 5.903, 5.33], [4.073, 7.389, 7.522], [6.257, 8.848, 7.508], [6.266, 10.348, 5.322]]}}, "superlattice_before_relaxing": {"cell_A": [[8.323, 0.0, 0.0], [0.0, 11.77, 0.0], [0.0, 0.0, 33.467]], "symbols": ["Zn", "Se", "Zn", "Se", "Zn", "Te", "Zn", "Se", "Zn", "Se", "Zn", "Se", "Zn", "Se", "Zn", "Se", "Zn", "Te", "Mg", "Se", "Zn", "Te", "Zn", "Te", "Zn", "Se", "Zn", "Te", "Mg", "Se", "Zn", "Se", "Zn", "Se", "Zn", "Se", "Zn", "Te", "Zn", "Se", "Zn", "Se", "Zn", "Se", "Zn", "Se", "Zn", "Se", "Zn", "Te", "Mg", "Se", "Zn", "Te", "Zn", "Te", "Zn", "Se", "Zn", "Te", "Mg", "Se", "Zn", "Se", "Al", "P", "Al", "P", "Al", "Sb", "Al", "Sb", "Al", "Sb", "Al", "P", "Al", "Sb", "Al", "P", "Al", "Sb", "Al", "Sb", "Al", "Sb", "Al", "Sb", "Al", "Sb", "Al", "Sb", "Al", "Sb", "Al", "Sb", "Al", "P", "Al", "P", "Al", "Sb", "Al", "Sb", "Al", "Sb", "Al", "P", "Al", "Sb", "Al", "P", "Al", "Sb", "Al", "Sb", "Al", "Sb", "Al", "Sb", "Al", "Sb", "Al", "Sb", "Al", "Sb", "Al", "Sb"], "positions_A": [[0.13, 11.714, 1.108], [0.118, 1.385, 3.085], [2.005, 3.007, 3.068], [2.066, 4.502, 1.044], [0.019, 11.646, 5.061], [0.017, 1.464, 7.171], [2.058, 3.094, 7.165], [1.991, 4.441, 5.095], [0.026, 5.948, 1.003], [0.037, 7.358, 3.065], [2.059, 8.802, 3.048], [2.057, 10.21, 1.029], [0.088, 5.99, 5.129], [0.042, 7.385, 7.156], [2.057, 8.818, 7.174], [2.062, 10.198, 5.108], [4.043, 11.638, 1.024], [4.102, 1.43, 3.084], [6.411, 2.928, 2.898], [6.249, 4.596, 0.967], [4.147, 11.561, 5.122], [4.127, 1.472, 7.154], [6.242, 3.026, 7.245], [6.278, 4.513, 5.12], [4.131, 5.946, 1.02], [4.126, 7.428, 2.999], [6.264, 8.7, 3.138], [6.272, 10.246, 1.041], [3.991, 6.018, 5.111], [4.126, 7.446, 7.221], [6.27, 8.741, 7.085], [6.262, 10.209, 5.098], [0.13, 11.714, 9.285], [0.118, 1.385, 11.262], [2.005, 3.007, 11.245], [2.066, 4.502, 9.221], [0.019, 11.646, 13.239], [0.017, 1.464, 15.348], [2.058, 3.094, 15.342], [1.991, 4.441, 13.272], [0.026, 5.948, 9.18], [0.037, 7.358, 11.242], [2.059, 8.802, 11.225], [2.057, 10.21, 9.206], [0.088, 5.99, 13.306], [0.042, 7.385, 15.333], [2.057, 8.818, 15.351], [2.062, 10.198, 13.285], [4.043, 11.638, 9.201], [4.102, 1.43, 11.262], [6.411, 2.928, 11.075], [6.249, 4.596, 9.144], [4.147, 11.561, 13.299], [4.127, 1.472, 15.331], [6.242, 3.026, 15.422], [6.278, 4.513, 13.297], [4.131, 5.946, 9.197], [4.126, 7.428, 11.177], [6.264, 8.7, 11.315], [6.272, 10.246, 9.218], [3.991, 6.018, 13.288], [4.126, 7.446, 15.398], [6.27, 8.741, 15.262], [6.262, 10.209, 13.275], [0.159, 0.017, 17.564], [0.105, 1.415, 19.53], [1.956, 2.937, 19.422], [2.052, 4.359, 17.465], [0.178, 0.05, 21.548], [0.077, 1.4, 23.856], [2.065, 3.076, 24.004], [2.061, 4.336, 21.681], [0.167, 5.804, 17.428], [0.083, 7.386, 19.53], [2.074, 9.089, 19.562], [2.042, 10.322, 17.45], [0.031, 5.941, 21.704], [0.08, 7.387, 23.878], [2.049, 9.118, 23.84], [2.042, 10.329, 21.672], [3.995, 11.659, 17.434], [4.115, 1.435, 19.539], [6.422, 2.746, 19.548], [6.26, 4.367, 17.454], [3.977, 11.699, 21.69], [4.079, 1.417, 23.864], [6.249, 2.876, 23.844], [6.269, 4.353, 21.664], [3.983, 5.771, 17.449], [4.068, 7.384, 19.531], [6.236, 8.807, 19.54], [6.269, 10.351, 17.447], [4.134, 5.903, 21.685], [4.073, 7.389, 23.876], [6.257, 8.848, 23.862], [6.266, 10.348, 21.677], [0.159, 0.017, 26.12], [0.105, 1.415, 28.087], [1.956, 2.937, 27.979], [2.052, 4.359, 26.022], [0.178, 0.05, 30.104], [0.077, 1.4, 32.412], [2.065, 3.076, 32.56], [2.061, 4.336, 30.238], [0.167, 5.804, 25.984], [0.083, 7.386, 28.087], [2.074, 9.089, 28.118], [2.042, 10.322, 26.006], [0.031, 5.941, 30.26], [0.08, 7.387, 32.435], [2.049, 9.118, 32.396], [2.042, 10.329, 30.229], [3.995, 11.659, 25.991], [4.115, 1.435, 28.096], [6.422, 2.746, 28.105], [6.26, 4.367, 26.01], [3.977, 11.699, 30.246], [4.079, 1.417, 32.42], [6.249, 2.876, 32.4], [6.269, 4.353, 30.22], [3.983, 5.771, 26.006], [4.068, 7.384, 28.088], [6.236, 8.807, 28.097], [6.269, 10.351, 26.003], [4.134, 5.903, 30.241], [4.073, 7.389, 32.432], [6.257, 8.848, 32.419], [6.266, 10.348, 30.233]]}, "superlattice_after_relaxing": {"cell_A": [[8.323, 0.0, 0.0], [0.0, 11.77, 0.0], [0.0, 0.0, 33.467]], "symbols": ["Zn", "Se", "Zn", "Se", "Zn", "Te", "Zn", "Se", "Zn", "Se", "Zn", "Se", "Zn", "Se", "Zn", "Se", "Zn", "Te", "Mg", "Se", "Zn", "Te", "Zn", "Te", "Zn", "Se", "Zn", "Te", "Mg", "Se", "Zn", "Se", "Zn", "Se", "Zn", "Se", "Zn", "Te", "Zn", "Se", "Zn", "Se", "Zn", "Se", "Zn", "Se", "Zn", "Se", "Zn", "Te", "Mg", "Se", "Zn", "Te", "Zn", "Te", "Zn", "Se", "Zn", "Te", "Mg", "Se", "Zn", "Se", "Al", "P", "Al", "P", "Al", "Sb", "Al", "Sb", "Al", "Sb", "Al", "P", "Al", "Sb", "Al", "P", "Al", "Sb", "Al", "Sb", "Al", "Sb", "Al", "Sb", "Al", "Sb", "Al", "Sb", "Al", "Sb", "Al", "Sb", "Al", "P", "Al", "P", "Al", "Sb", "Al", "Sb", "Al", "Sb", "Al", "P", "Al", "Sb", "Al", "P", "Al", "Sb", "Al", "Sb", "Al", "Sb", "Al", "Sb", "Al", "Sb", "Al", "Sb", "Al", "Sb", "Al", "Sb"], "positions_A": [[0.137, 11.729, 1.003], [0.111, 1.273, 3.093], [1.993, 2.87, 3.141], [2.066, 4.406, 1.14], [0.021, 11.543, 5.075], [0.02, 1.368, 7.188], [2.057, 3.01, 7.194], [1.997, 4.355, 5.128], [0.037, 5.897, 1.062], [0.035, 7.279, 3.129], [2.065, 8.712, 3.011], [2.071, 10.185, 0.954], [0.089, 5.896, 5.177], [0.042, 7.291, 7.197], [2.058, 8.733, 7.189], [2.065, 10.098, 5.099], [4.043, 11.657, 0.957], [4.092, 1.325, 3.116], [6.398, 2.791, 2.906], [6.251, 4.479, 0.963], [4.147, 11.468, 5.147], [4.121, 1.38, 7.178], [6.24, 2.927, 7.248], [6.284, 4.409, 5.109], [4.121, 5.905, 1.01], [4.129, 7.338, 3.036], [6.259, 8.615, 3.172], [6.267, 10.25, 1.125], [4.004, 5.917, 5.143], [4.123, 7.343, 7.252], [6.267, 8.636, 7.121], [6.26, 10.114, 5.135], [0.121, 11.631, 9.315], [0.103, 1.283, 11.31], [1.997, 2.903, 11.274], [2.062, 4.401, 9.253], [0.033, 11.493, 13.266], [0.073, 1.38, 15.341], [2.053, 3.135, 15.433], [2.001, 4.361, 13.283], [0.022, 5.846, 9.213], [0.026, 7.268, 11.262], [2.061, 8.692, 11.269], [2.046, 10.114, 9.24], [0.093, 5.891, 13.311], [0.087, 7.336, 15.343], [2.043, 8.925, 15.625], [2.066, 10.059, 13.357], [4.027, 11.545, 9.225], [4.092, 1.324, 11.296], [6.392, 2.82, 11.095], [6.248, 4.484, 9.157], [4.134, 11.429, 13.317], [4.074, 1.396, 15.301], [6.247, 2.865, 15.412], [6.277, 4.417, 13.308], [4.132, 5.839, 9.231], [4.129, 7.323, 11.212], [6.255, 8.618, 11.327], [6.262, 10.162, 9.236], [3.997, 5.935, 13.337], [4.073, 7.386, 15.47], [6.278, 8.71, 15.387], [6.256, 10.087, 13.303], [0.14, 0.029, 17.619], [0.102, 1.516, 19.506], [1.956, 3.054, 19.348], [2.046, 4.466, 17.377], [0.175, 0.155, 21.53], [0.075, 1.499, 23.837], [2.065, 3.172, 23.979], [2.059, 4.411, 21.642], [0.144, 5.891, 17.332], [0.081, 7.467, 19.461], [2.072, 9.17, 19.623], [2.036, 10.362, 17.536], [0.033, 6.02, 21.643], [0.084, 7.473, 23.824], [2.052, 9.207, 23.827], [2.043, 10.437, 21.69], [4.002, 11.669, 17.461], [4.117, 1.535, 19.496], [6.422, 2.861, 19.541], [6.258, 4.442, 17.431], [3.978, 11.807, 21.662], [4.081, 1.517, 23.841], [6.25, 2.975, 23.851], [6.269, 4.438, 21.669], [3.996, 5.854, 17.411], [4.067, 7.467, 19.501], [6.235, 8.897, 19.525], [6.269, 10.347, 17.37], [4.133, 5.978, 21.647], [4.077, 7.479, 23.831], [6.262, 8.938, 23.834], [6.265, 10.446, 21.654], [0.159, 0.105, 26.088], [0.111, 1.511, 28.042], [1.958, 3.04, 27.947], [2.052, 4.464, 25.991], [0.168, 0.184, 30.073], [0.035, 1.491, 32.401], [2.077, 3.088, 32.519], [2.061, 4.414, 30.226], [0.168, 5.911, 25.952], [0.095, 7.482, 28.07], [2.078, 9.2, 28.082], [2.044, 10.416, 25.976], [0.029, 6.022, 30.241], [0.056, 7.42, 32.439], [2.062, 9.069, 32.188], [2.049, 10.46, 30.174], [3.999, 11.747, 25.959], [4.113, 1.531, 28.055], [6.426, 2.828, 28.084], [6.262, 4.473, 26.01], [3.993, 11.836, 30.232], [4.135, 1.502, 32.443], [6.253, 3.047, 32.433], [6.277, 4.432, 30.198], [3.984, 5.875, 25.969], [4.065, 7.482, 28.055], [6.241, 8.896, 28.086], [6.271, 10.431, 25.984], [4.145, 5.969, 30.184], [4.113, 7.427, 32.369], [6.262, 8.903, 32.335], [6.27, 10.465, 30.208]]}, "run_times": ["r²SCAN+rVV10 relaxation of a strained layer in VASP, 2 runs (32 atoms): 1,254 to 3,410 s each on 16 vCPUs (AMD EPYC).", "r²SCAN and HSE06 levels of a strained layer in VASP, 2 runs (32 atoms): 854 to 1,786 s each on 16 vCPUs (AMD EPYC).", "r²SCAN levels of a strained layer, without and with spin–orbit coupling, in VASP, 2 runs (32 atoms): 441 to 943 s each on 16 vCPUs (AMD EPYC).", "r²SCAN relaxation of the superlattice in VASP (128 atoms): 4,007 s on 60 vCPUs (AMD EPYC)."]}